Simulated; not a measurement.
{"formula": "Au9Sn", "space_group": "C2/m", "property": "electric field gradients and quadrupole couplings", "method": {"name": "r²SCAN", "program": "dft", "known_error": "In our tests on 74 crystals, 83 quadrupole couplings of various elements lay typically 10% from the measured ones, and within 25% four times in five, though small ones can be far off."}, "notes": ["Spin–orbit coupling is left out, which can move the gradients at and beside Au and Sn. In our tests it moved some heavy elements' by next to nothing, and Bi's in Bi₂Se₃ by over half."], "caution": "Some of these results are doubtful; see the notes after them.", "structure": {"cell": {"a": 9.387, "b": 4.182, "c": 9.223, "beta": 88.4}, "sites": [["Au", "2a", 0, 0, 0], ["Au", "4i", 0.1004, 0, 0.2936], ["Au", "4i", 0.2015, 0, 0.6034], ["Au", "4i", 0.2983, 0, 0.9021], ["Au", "4i", 0.4, 0, 0.1958], ["Sn", "2d", 0, 0.5, 0.5]], "relaxed_in": "r²SCAN", "starting_structure": "a calculated one, made by putting other elements into a structure from the Materials Project or the Crystallography Open Database and relaxing it with the learned potential PET-OMat"}, "values": {"sites": null}, "ground_state": {"method": "r²SCAN", "program": "dft", "energy_above_hull_meV_per_atom": 32, "magnetic_order": "none"}, "notes_on_the_results": {"notes": ["The gradients are for atoms at rest. Vzz is the tensor's principal value of largest size, in 10²¹ V/m², and η its asymmetry. C_Q is the size of eQVzz/h, for ¹⁹⁷Au, which has spin 3/2 and Q = +547 mb (Stone, IAEA, INDC(NDS)-0833, 2021). A site's number counts its element's sites in the structure's order. None is given as a value, since a gradient at Au didn't settle.", "The gradient at Au1 didn't settle, since its Vzz of about +1.31 changes by 0.34 on a coarser mesh of k-points.", "At Au2, Vzz = −5.47 at 51° to its shortest bond (to Au) and η = 0.00, so ¹⁹⁷Au has C_Q = 72.3 MHz and its NQR line at 36.2 MHz. A coarser mesh of k-points changes it by 7%.", "At Au3, Vzz = +5.10 at 60° to its shortest bond (to Au) and η = 0.75, so ¹⁹⁷Au has C_Q = 67.5 MHz and its NQR line at 36.7 MHz. A coarser mesh of k-points changes it by 6%.", "The gradient at Au4 didn't settle, since its Vzz of about +1.59 changes by 0.43 on a coarser mesh of k-points.", "At Au5, Vzz = +4.54 along its bonds to Au and Sn and η = 0.21, so ¹⁹⁷Au has C_Q = 60.0 MHz and its NQR line at 30.2 MHz. A coarser mesh of k-points changes it by 7%.", "By Löwdin's projections, Au2's d orbitals hold 9.75 electrons, and dxy + dx²−y² − (dxz + dyz)/2 − dz² is −0.02, with z along the axis of Vzz; Au3's d orbitals hold 9.74 electrons, and dxy + dx²−y² − (dxz + dyz)/2 − dz² is +0.02, with z along the axis of Vzz; Au5's d orbitals hold 9.76 electrons, and dxy + dx²−y² − (dxz + dyz)/2 − dz² is +0.02, with z along the axis of Vzz. These counts move charge from anions to cations, so they compare only between sites with like neighbours, and to about 0.03 electron. A positive imbalance makes Vzz more positive, but uneven p orbitals, which aren't counted, often outweigh it.", "Vzz at other sites: Sn −2.29 (with η = 0.99, so of unsure sign).", "At another element's site that isn't called unsure, a coarser mesh of k-points may change the gradient by up to a quarter, or by 0.04 × 10²¹ V/m² where it is small."]}, "run_times": {"this_property": ["r²SCAN single point with electric field gradients, 2 runs (10 atoms, 800 eV cutoff): 52 s (1,080 k-points) and 2.0 min (2,430 k-points) on 16 vCPUs (AMD EPYC).", "r²SCAN single point (10 atoms, 576 k-points): 18 s on 16 vCPUs (AMD EPYC).", "Together these used 51 vCPU-minutes."]}}